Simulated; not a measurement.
{"material": "PbTiO₃/Sr₀.₅Pb₀.₅HfO₃ on PrScO₃(001)", "family": "junctions of perovskite oxides", "design": {"substrate": "PrScO3", "face": "001", "first": "PbTiO3", "second": "Sr0.5Pb0.5HfO3"}, "junction": "PbTiO₃/Sr₀.₅Pb₀.₅HfO₃ on PrScO₃(001)", "structure": "perovskite", "substrate": "PrScO₃", "face": "(001)", "method": {"program": "dft", "version": "0.2.0 for most permittivities and relaxations of superlattices", "settings": "PAW at 520 eV. Each layer is relaxed in r²SCAN as a strained bulk crystal. Its band edges are those of a dielectric-dependent hybrid, which is PBE0 with its share of exact exchange set once to the inverse of the layer's electronic permittivity in r²SCAN. r²SCAN adds the shifts from a finer k-mesh and from spin–orbit coupling. The potentials at the atoms of an r²SCAN superlattice line up the two layers, whose middles are held while the interfaces relax, and the barriers are the mean of its two interfaces'."}, "check_against_measurements": {"summary": "The barrier for holes was compared with five measured junctions (Schafranek et al., 2011; Treske et al., 2015; Baniecki et al., 2017; Kim et al., 2019; Hoffmann et al., 2026), which are too few for a verdict. Two of the five are photoemission values that their authors think 0.3 and 0.4 eV too small, and two more junctions were left out since laboratories disagree. Its mean error was 0.58 eV in a value, more than the measured values' mean size of 0.34 eV, and 0.43 eV in a change between two junctions, which beats predicting no change (0.73 eV) only through one of the five. Two barriers calculated as 1.1 eV were measured as 0.16 and 0.30 eV, and one calculated as −0.54 eV as 0.15 eV. HSE06, which hadn't been chosen beforehand, did better on the same five, with 0.37 eV in a value and 0.16 eV in a change. The barrier for electrons did worse than predicting no change, with a mean error of 1.2 eV on six junctions, whose values were derived from valence offsets and gaps, or from tunnelling fits that their authors call underestimates (Kim et al., 2017 and 2019; Cho et al., 2021). Alloys and the gaps are unchecked.", "properties": {"barrier for holes": {"bar": "missed, with too few cases, an error in a change of 0.43 eV, against a bar of 0.35 and 0.73 for predicting no change, and an error in a value of 0.58 eV, against a bar of 0.17", "least_change_taken_as_resolved": "0.75 eV"}}, "failed": {"barrier for electrons": "an error in a change of 0.83 eV, against a bar of 0.13 and 0.27 for predicting no change"}}, "warnings": "An alloy is one small ordered cell, the interfaces are undoped, and the atoms don't vibrate. Whether a layer could be grown, or would relax its strain, separate or take another structure, is untested. Each bulk layer keeps a centre of inversion, so a ferroelectric is calculated unpolarised. The superlattice's free planes can polarise. In five junctions with a titanate, barring their moves in the plane changed the r²SCAN line-up by up to 0.05 eV. Relaxed in the DFT code's r²SCAN, eleven alloys' lattice constants lay from 0.1% below to 0.8% above the interpolated ones, so an alloy's strains can be out by that much. Two B cations in equal amounts are in rock-salt order, whose gap may be far from a random alloy's. The layers share an AO plane at one interface and a BO₂ plane at the other, and the barriers are the mean of the two. Those planes leave no charge even where the cations' valences differ, so any electron gas is left out.", "definitions": "The barrier for electrons is the second layer's conduction edge less the first's, and that for holes is the first's valence edge less the second's. Of the four methods, the last is the result, and the only one that the check against measurements speaks of. The substrate only sets the lattice in the plane. Strain is positive under tension, against a lattice that in an alloy is interpolated linearly between calculated ones.", "barriers_from_the_first_layer_into_the_second_eV": {"r²SCAN": {"electrons": 2.106, "holes": -0.037}, "HSE06": {"electrons": 1.869, "holes": 0.005}, "dielectric-dependent hybrid": {"electrons": 2.139, "holes": 0.3}, "that hybrid with spin–orbit coupling": {"electrons": 1.559, "holes": 0.284}}, "calculated_alignment": "straddling (type I)", "layers": [{"material": "PbTiO₃", "is_an_ordered_model_of_an_alloy": false, "strains_along_the_cell_vectors_in_the_plane_percent": [2.59, 2.59], "principal_strains_in_the_plane_percent": [2.59, 2.59], "strain_along_the_growth_percent": -2.06, "mean_bonds_A": {"Ti–O": 1.993}, "mean_B_O_B_angles_degrees": {"in the plane": 172.3, "across the plane": 170.1}, "electronic_permittivity_r2scan": 7.64, "share_of_exact_exchange": 0.131, "orbitals_of_the_edges_r2scan": {"valence": {"O 2p": 0.743, "Pb 6s": 0.255}, "conduction": {"O 2p": 0.006, "Ti 3d": 0.992}}, "gap_eV": {"r²SCAN": 1.693, "HSE06": 2.516, "dielectric-dependent hybrid": 2.33, "that hybrid with spin–orbit coupling": 2.304}, "structure_before_relaxing_A": {"symbols": ["O", "O", "O", "O", "O", "O", "O", "O", "O", "O", "O", "O", "Ti", "Ti", "Ti", "Ti", "Pb", "Pb", "Pb", "Pb"], "cell": [[5.708, 0.0, 0.0], [0.0, 5.708, 0.0], [0.0, 0.0, 7.749282]], "positions": [[1.2843, 1.5697, -0.193724], [4.1383, 1.2843, 0.193724], [1.5697, 4.4237, -0.193724], [4.4237, 4.1383, 0.193724], [0.285411, 0.0, 1.93732], [2.568589, 2.854, 1.93732], [1.2843, 1.5697, 4.068365], [4.1383, 1.2843, 3.680917], [1.5697, 4.4237, 4.068365], [4.4237, 4.1383, 3.680917], [-0.285411, 0.0, 5.811961], [3.139411, 2.854, 5.811961], [0.0, 0.0, 0.0], [2.854, 2.854, 0.0], [0.0, 0.0, 3.874641], [2.854, 2.854, 3.874641], [2.854, 0.0, 1.93732], [0.0, 2.854, 1.93732], [2.854, 0.0, 5.811961], [0.0, 2.854, 5.811961]]}, "structure_after_relaxing_A": {"symbols": ["O", "O", "O", "O", "O", "O", "O", "O", "O", "O", "O", "O", "Ti", "Ti", "Ti", "Ti", "Pb", "Pb", "Pb", "Pb"], "cell": [[5.708, 0.0, 0.0], [0.0, 5.708, 0.0], [0.0, 0.0, 7.706735]], "positions": [[1.42673, 1.427268, 7.57139], [4.28073, 1.426732, 0.135345], [1.42727, 4.281268, 7.57139], [4.28127, 4.280732, 0.135345], [0.167413, -7e-06, 1.926684], [2.686587, 2.853993, 1.926684], [1.42673, 1.427268, 3.988713], [4.28073, 1.426732, 3.718022], [1.42727, 4.281268, 3.988713], [4.28127, 4.280732, 3.718022], [5.540587, 7e-06, 5.780051], [3.021413, 2.854007, 5.780051], [0.0, 0.0, 0.0], [2.854, 2.854, 0.0], [0.0, 0.0, 3.853368], [2.854, 2.854, 3.853368], [2.895014, -2.8e-05, 1.926684], [-0.041014, 2.853972, 1.926684], [2.812986, 2.8e-05, 5.780051], [0.041014, 2.854028, 5.780051]]}}, {"material": "Sr₀.₅Pb₀.₅HfO₃", "is_an_ordered_model_of_an_alloy": true, "strains_along_the_cell_vectors_in_the_plane_percent": [-1.54, -1.54], "principal_strains_in_the_plane_percent": [-1.54, -1.54], "strain_along_the_growth_percent": 1.26, "mean_bonds_A": {"Hf–O": 2.076}, "mean_B_O_B_angles_degrees": {"in the plane": 156.1, "across the plane": 161.5}, "electronic_permittivity_r2scan": 4.88, "share_of_exact_exchange": 0.205, "orbitals_of_the_edges_r2scan": {"valence": {"O 2p": 0.753, "Pb 6s": 0.239}, "conduction": {"O 2s": 0.081, "O 2p": 0.139, "Hf 6s": 0.006, "Hf 5d": 0.107, "Pb 6p": 0.656}}, "gap_eV": {"r²SCAN": 3.762, "HSE06": 4.39, "dielectric-dependent hybrid": 4.768, "that hybrid with spin–orbit coupling": 4.147}, "structure_before_relaxing_A": {"symbols": ["O", "O", "O", "O", "O", "O", "O", "O", "O", "O", "O", "O", "Hf", "Hf", "Hf", "Hf", "Sr", "Pb", "Sr", "Pb"], "cell": [[5.708, 0.0, 0.0], [0.0, 5.708, 0.0], [0.0, 0.0, 8.274457]], "positions": [[1.2843, 1.5697, -0.206866], [4.1383, 1.2843, 0.206866], [1.5697, 4.4237, -0.206866], [4.4237, 4.1383, 0.206866], [0.285393, 0.0, 2.068614], [2.568607, 2.854, 2.068614], [1.2843, 1.5697, 4.344095], [4.1383, 1.2843, 3.930362], [1.5697, 4.4237, 4.344095], [4.4237, 4.1383, 3.930362], [-0.285393, 0.0, 6.205843], [3.139393, 2.854, 6.205843], [0.0, 0.0, 0.0], [2.854, 2.854, 0.0], [0.0, 0.0, 4.137229], [2.854, 2.854, 4.137229], [2.854, 0.0, 2.068614], [0.0, 2.854, 2.068614], [2.854, 0.0, 6.205843], [0.0, 2.854, 6.205843]]}, "structure_after_relaxing_A": {"symbols": ["O", "O", "O", "O", "O", "O", "O", "O", "O", "O", "O", "O", "Hf", "Hf", "Hf", "Hf", "Sr", "Pb", "Sr", "Pb"], "cell": [[5.708, 0.0, 0.0], [0.0, 5.708, 0.0], [0.0, 0.0, 8.301039]], "positions": [[1.20711, 1.648059, 8.001431], [4.016927, 1.164968, 0.198971], [1.691073, 4.543032, 8.102068], [4.50089, 4.059941, 0.299608], [0.328747, 0.087897, 2.07526], [2.517386, 2.876053, 2.07526], [1.20711, 1.648059, 4.450127], [4.016927, 1.164968, 3.951549], [1.691073, 4.543032, 4.34949], [4.50089, 4.059941, 3.850912], [5.379253, -0.087897, 6.225779], [3.190614, 2.831947, 6.225779], [0.0, 0.0, -0.0], [2.854, 2.854, -0.0], [0.0, 0.0, 4.150519], [2.854, 2.854, 4.150519], [2.879455, -0.130079, 2.07526], [0.003742, 2.758889, 2.07526], [2.828545, 0.130079, 6.225779], [-0.003742, 2.949111, 6.225779]]}}], "superlattice": {"thicknesses_A": {"PbTiO₃": 21.2, "Sr₀.₅Pb₀.₅HfO₃": 27.0}, "atoms_held": [1, 3, 6, 8, 11, 14, 17, 20, 23, 26, 29, 31, 34, 36, 39, 42, 45, 48, 51, 53, 56, 59, 63, 66, 70, 73, 76, 79, 82, 85, 89, 92, 95, 98, 102, 105, 108, 111, 115, 118], "structure_before_relaxing_A": {"symbols": ["O", "O", "O", "O", "O", "O", "O", "O", "O", "O", "O", "O", "O", "O", "O", "O", "O", "O", "O", "O", "O", "O", "O", "O", "O", "O", "O", "O", "O", "O", "O", "O", "O", "Ti", "Ti", "Ti", "Ti", "Ti", "Ti", "Ti", "Ti", "Ti", "Ti", "Ti", "Pb", "Pb", "Pb", "Pb", "Pb", "Pb", "Pb", "Pb", "Pb", "Pb", "Pb", "O", "O", "O", "O", "O", "O", "O", "O", "O", "O", "O", "O", "O", "O", "O", "O", "O", "O", "O", "O", "O", "O", "O", "O", "O", "O", "O", "O", "O", "O", "O", "O", "O", "O", "O", "O", "O", "O", "O", "Hf", "Hf", "Hf", "Hf", "Hf", "Hf", "Hf", "Hf", "Hf", "Hf", "Hf", "Hf", "Hf", "Sr", "Sr", "Sr", "Pb", "Pb", "Pb", "Sr", "Sr", "Sr", "Sr", "Pb", "Pb", "Pb"], "cell": [[5.708, 0.0, 0.0], [0.0, 5.708, 0.0], [0.0, 0.0, 48.171898]], "positions": [[1.42673, 1.427268, 48.036553], [1.42673, 1.427268, 7.57139], [1.42673, 1.427268, 15.278125], [4.28073, 1.426732, 7.84208], [4.28073, 1.426732, 15.548815], [1.42727, 4.281268, 48.036553], [1.42727, 4.281268, 7.57139], [1.42727, 4.281268, 15.278125], [4.28127, 4.280732, 7.84208], [4.28127, 4.280732, 15.548815], [0.167413, 5.707993, 1.926684], [0.167413, 5.707993, 9.633419], [0.167413, 5.707993, 17.340154], [2.686587, 2.853993, 1.926684], [2.686587, 2.853993, 9.633419], [2.686587, 2.853993, 17.340154], [1.42673, 1.427268, 3.988713], [1.42673, 1.427268, 11.695448], [1.42673, 1.427268, 19.402183], [4.28073, 1.426732, 3.718022], [4.28073, 1.426732, 11.424757], [4.28073, 1.426732, 19.131492], [1.42727, 4.281268, 3.988713], [1.42727, 4.281268, 11.695448], [1.42727, 4.281268, 19.402183], [4.28127, 4.280732, 3.718022], [4.28127, 4.280732, 11.424757], [4.28127, 4.280732, 19.131492], [5.540587, 7e-06, 5.780051], [5.540587, 7e-06, 13.486786], [3.021413, 2.854007, 5.780051], [3.021413, 2.854007, 13.486786], [3.021413, 2.854007, 21.193521], [0.0, 0.0, -0.0], [0.0, 0.0, 7.706735], [0.0, 0.0, 15.41347], [2.854, 2.854, 7.706735], [2.854, 2.854, 15.41347], [0.0, 0.0, 3.853368], [0.0, 0.0, 11.560103], [0.0, 0.0, 19.266838], [2.854, 2.854, 3.853368], [2.854, 2.854, 11.560103], [2.854, 2.854, 19.266838], [2.895014, 5.707972, 1.926684], [2.895014, 5.707972, 9.633419], [2.895014, 5.707972, 17.340154], [5.666986, 2.853972, 1.926684], [5.666986, 2.853972, 9.633419], [5.666986, 2.853972, 17.340154], [2.812986, 2.8e-05, 5.780051], [2.812986, 2.8e-05, 13.486786], [0.041014, 2.854028, 5.780051], [0.041014, 2.854028, 13.486786], [0.041014, 2.854028, 21.193521], [1.20711, 1.648059, 22.969173], [1.20711, 1.648059, 31.270212], [1.20711, 1.648059, 39.571251], [4.016927, 1.164968, 23.467752], [4.016927, 1.164968, 31.768791], [4.016927, 1.164968, 40.06983], [4.016927, 1.164968, 0.198971], [1.691073, 4.543032, 23.06981], [1.691073, 4.543032, 31.370849], [1.691073, 4.543032, 39.671888], [4.50089, 4.059941, 23.568389], [4.50089, 4.059941, 31.869428], [4.50089, 4.059941, 40.170467], [4.50089, 4.059941, 0.299608], [0.328747, 0.087897, 25.344041], [0.328747, 0.087897, 33.64508], [0.328747, 0.087897, 41.946119], [2.517386, 2.876053, 25.344041], [2.517386, 2.876053, 33.64508], [2.517386, 2.876053, 41.946119], [1.20711, 1.648059, 27.718908], [1.20711, 1.648059, 36.019947], [1.20711, 1.648059, 44.320986], [4.016927, 1.164968, 27.22033], [4.016927, 1.164968, 35.521369], [4.016927, 1.164968, 43.822408], [1.691073, 4.543032, 27.618271], [1.691073, 4.543032, 35.91931], [1.691073, 4.543032, 44.220349], [4.50089, 4.059941, 27.119693], [4.50089, 4.059941, 35.420732], [4.50089, 4.059941, 43.721771], [5.379253, 5.620103, 21.193521], [5.379253, 5.620103, 29.49456], [5.379253, 5.620103, 37.795599], [5.379253, 5.620103, 46.096638], [3.190614, 2.831947, 29.49456], [3.190614, 2.831947, 37.795599], [3.190614, 2.831947, 46.096638], [0.0, 0.0, 23.268781], [0.0, 0.0, 31.56982], [0.0, 0.0, 39.870859], [2.854, 2.854, 23.268781], [2.854, 2.854, 31.56982], [2.854, 2.854, 39.870859], [2.854, 2.854, 0.0], [0.0, 0.0, 27.4193], [0.0, 0.0, 35.720339], [0.0, 0.0, 44.021378], [2.854, 2.854, 27.4193], [2.854, 2.854, 35.720339], [2.854, 2.854, 44.021378], [2.879455, 5.577921, 25.344041], [2.879455, 5.577921, 33.64508], [2.879455, 5.577921, 41.946119], [0.003742, 2.758889, 25.344041], [0.003742, 2.758889, 33.64508], [0.003742, 2.758889, 41.946119], [2.828545, 0.130079, 21.193521], [2.828545, 0.130079, 29.49456], [2.828545, 0.130079, 37.795599], [2.828545, 0.130079, 46.096638], [5.704258, 2.949111, 29.49456], [5.704258, 2.949111, 37.795599], [5.704258, 2.949111, 46.096638]]}, "structure_after_relaxing_A": {"symbols": ["O", "O", "O", "O", "O", "O", "O", "O", "O", "O", "O", "O", "O", "O", "O", "O", "O", "O", "O", "O", "O", "O", "O", "O", "O", "O", "O", "O", "O", "O", "O", "O", "O", "Ti", "Ti", "Ti", "Ti", "Ti", "Ti", "Ti", "Ti", "Ti", "Ti", "Ti", "Pb", "Pb", "Pb", "Pb", "Pb", "Pb", "Pb", "Pb", "Pb", "Pb", "Pb", "O", "O", "O", "O", "O", "O", "O", "O", "O", "O", "O", "O", "O", "O", "O", "O", "O", "O", "O", "O", "O", "O", "O", "O", "O", "O", "O", "O", "O", "O", "O", "O", "O", "O", "O", "O", "O", "O", "O", "Hf", "Hf", "Hf", "Hf", "Hf", "Hf", "Hf", "Hf", "Hf", "Hf", "Hf", "Hf", "Hf", "Sr", "Sr", "Sr", "Pb", "Pb", "Pb", "Sr", "Sr", "Sr", "Sr", "Pb", "Pb", "Pb"], "cell": [[5.708, 0.0, 0.0], [0.0, 5.708, 0.0], [0.0, 0.0, 48.171898]], "positions": [[1.353099, 1.392139, 47.886388], [1.42673, 1.427268, 7.57139], [1.329773, 1.442324, 15.324789], [4.28073, 1.426732, 7.84208], [4.198515, 1.436872, 15.497283], [1.44249, 4.359345, 47.89254], [1.42727, 4.281268, 7.57139], [1.358733, 4.304531, 15.308545], [4.28127, 4.280732, 7.84208], [4.216834, 4.28081, 15.511929], [0.175772, 5.609094, 1.898076], [0.167413, 5.707993, 9.633419], [-0.051981, 5.757483, 17.349672], [2.70464, 2.696762, 1.957723], [2.686587, 2.853993, 9.633419], [2.644295, 2.866392, 17.352258], [1.439239, 1.329714, 3.975983], [1.42673, 1.427268, 11.695448], [1.333409, 1.433663, 19.390163], [4.283065, 1.338802, 3.749505], [4.28073, 1.426732, 11.424757], [4.190456, 1.443876, 19.226832], [1.435438, 4.192437, 3.955154], [1.42727, 4.281268, 11.695448], [1.375286, 4.325219, 19.383657], [4.285068, 4.195319, 3.721288], [4.28127, 4.280732, 11.424757], [4.19726, 4.313068, 19.221799], [5.555814, -0.106275, 5.776222], [5.540587, 7e-06, 13.486786], [3.017191, 2.760919, 5.782493], [3.021413, 2.854007, 13.486786], [2.855739, 2.842886, 21.201713], [-0.029339, 0.103563, -0.137853], [0.0, 0.0, 7.706735], [0.139496, -0.024483, 15.406186], [2.854, 2.854, 7.706735], [3.027601, 2.84519, 15.426854], [-0.007254, 0.187443, 3.824627], [0.0, 0.0, 11.560103], [0.142588, -0.041941, 19.315445], [2.851107, 3.023375, 3.860406], [2.854, 2.854, 11.560103], [3.041511, 2.857324, 19.285885], [2.823, 5.959351, 1.952734], [2.895014, 5.707972, 9.633419], [3.166127, 5.66821, 17.341586], [5.671733, 3.1925, 1.921301], [5.666986, 2.853972, 9.633419], [5.987395, 2.729495, 17.339037], [2.824028, 0.215469, 5.800813], [2.812986, 2.8e-05, 13.486786], [0.012531, 3.085832, 5.79331], [0.041014, 2.854028, 13.486786], [0.223141, 2.770225, 21.154698], [1.143828, 1.706185, 23.124674], [1.20711, 1.648059, 31.270212], [1.208632, 1.646005, 39.569788], [3.993805, 1.134396, 23.40008], [4.016927, 1.164968, 31.768791], [4.013827, 1.166491, 40.065724], [4.219716, 1.266441, 0.00895], [1.724994, 4.572392, 23.134936], [1.691073, 4.543032, 31.370849], [1.686164, 4.543431, 39.663755], [4.496963, 4.061455, 23.527391], [4.50089, 4.059941, 31.869428], [4.498231, 4.062806, 40.159607], [4.403275, 4.210727, 0.054517], [0.29854, 0.112344, 25.359199], [0.328747, 0.087897, 33.64508], [0.31564, 0.064783, 41.94055], [2.537049, 2.857026, 25.356522], [2.517386, 2.876053, 33.64508], [2.523297, 2.894359, 41.930178], [1.201561, 1.651982, 27.715641], [1.20711, 1.648059, 36.019947], [1.19184, 1.661819, 44.264033], [4.010348, 1.157441, 27.245142], [4.016927, 1.164968, 35.521369], [3.99938, 1.14651, 43.824574], [1.687571, 4.539, 27.613311], [1.691073, 4.543032, 35.91931], [1.694871, 4.552385, 44.205371], [4.491454, 4.067682, 27.1457], [4.50089, 4.059941, 35.420732], [4.517659, 4.046854, 43.755621], [5.519785, 5.73225, 21.207608], [5.384176, 5.627841, 29.502694], [5.379253, 5.620103, 37.795599], [5.43403, 5.601596, 46.104301], [3.185347, 2.830323, 29.501395], [3.190614, 2.831947, 37.795599], [3.145925, 2.829628, 46.048917], [0.029998, -0.030982, 23.295117], [0.0, 0.0, 31.56982], [-0.004018, 0.004312, 39.863409], [2.878706, 2.83355, 23.297776], [2.854, 2.854, 31.56982], [2.853218, 2.857171, 39.860318], [2.835528, 2.922417, -0.097153], [-0.005021, -0.008447, 27.43783], [0.0, 0.0, 35.720339], [0.006682, 0.021138, 44.001555], [2.867964, 2.852376, 27.434939], [2.854, 2.854, 35.720339], [2.839827, 2.848538, 43.993531], [2.891793, 5.573057, 25.352026], [2.879455, 5.577921, 33.64508], [2.873478, 5.581064, 41.9365], [0.062703, 2.712039, 25.337412], [0.003742, 2.758889, 33.64508], [7.6e-05, 2.787283, 41.95326], [2.945214, 0.009339, 21.166982], [2.830671, 0.124835, 29.495713], [2.828545, 0.130079, 37.795599], [2.831021, 0.110957, 46.101481], [5.713001, 2.936975, 29.494591], [5.704258, 2.949111, 37.795599], [5.67088, 3.060748, 46.127926]]}}, "run_times": ["r²SCAN relaxation of a strained layer in the DFT code, 4 runs (20 atoms): 26 to 60 s each on 16 vCPUs (AMD EPYC).", "r²SCAN bands and permittivity of a strained layer in the DFT code, 2 runs (20 atoms): 70 to 103 s each on 16 vCPUs (AMD EPYC).", "r²SCAN, HSE06, dielectric-dependent hybrid and spin–orbit levels of a strained layer in the DFT code, 2 runs (20 atoms): 97 to 187 s each on 16 vCPUs (AMD EPYC).", "r²SCAN relaxation of the superlattice (120 atoms): 398 s on 16 vCPUs (AMD EPYC)."]}